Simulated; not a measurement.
{"material": "amorphous SiO₂/largely crystalline HfO₂ with an oxide layer of 50% Be and 50% Mg, at 10.9×10¹⁴ cations/cm²", "family": "thinner and thicker dipole layers between amorphous silica and largely crystalline hafnia", "design": {"dopant": "Be", "codopant": "Mg", "share": 50, "cations": 12}, "added_cations_1e14_per_cm2": {"Be": 5.44, "Mg": 5.44}, "method": "Learned potentials made this structure. NEP89 quenched the two films, and PET-MAD relaxed them, and then, with every mass set to 25 u, melted the middle of the stack at 5000 K, held it at 3200 K for 4.5 ps, cooled it to 1400 K in 9 ps and then to 100 K, and relaxed it. r²SCAN at 500 eV (PAW, Γ point, dipole correction) then relaxed it for up to 12 steps, towards 0.12 eV/Å. Atoms tagged 0 stayed where the potentials put them, and those tagged 2 moved as one body. The undoped stacks' and crystalline oxides' values were calculated beforehand in the DFT code, with the same PAW files. A threshold shift is the vacuum step of a blank, which is the same stack with a layer of HfO₂, less this stack's. The blank's layer has as many cations as this one. What HSE06 adds to the blank is taken from a blank with eight. No cell was tested for whether bonds still join the silica to the hafnia.", "check_against_measurements": "At this dose the method failed its check. With La, Al and Y, mean shifts from the blank were 0.37 V off, where predicting no shift gives 0.29, though the three came out in the measured order. From the stack with no layer, which wasn't the check's zero, they were 0.20 V off. The measured values were interpolated or scaled from other doses, and the other elements and quantities are unchecked at this one. No measured shift was compared for Be. Measured with Mg alone, in other stacks: −0.2 V (Ritzenthaler et al., ICICDT 2015) and −0.5 V (Sato et al., VLSI Symposium 2008), both at unknown doses.", "limits": "There is no silicon channel, gate metal or fixed charge, and the layer was put at the interface by hand. The potentials have no explicit long-range electrostatics. PET-MAD's energies favour large dipoles more than r²SCAN's do, so it probably exaggerates differences between layers. The slab's free faces can set its gap. The melt's height is fixed by an assumed volume for each oxide, which the added thickness mostly repeats.", "note": "This is one small glass. Its step scatters from glass to glass by 0.6 to 1.2 V, depending on the layer, so only the mean of many is a prediction. A state's shares are as the DFT code divides it among the atoms, and another division would give other shares.", "zero_of_the_shifts": "The blank only adds HfO₂ to HfO₂, which should shift nothing, yet its vacuum step lies 0.41 ± 0.05 V from that of the stack with no layer, for an unknown cause. So the zero of these shifts is unsure by about that much, and those from the blank were mostly more negative than the measured ones. This layer's mean shift is negative from the blank and positive from the stack with no layer, so the calculation doesn't show which way it moves a threshold.", "threshold_shift_of_all_cells_V": {"mean": -0.399, "standard_error": 0.084, "cells": 128, "mean_from_the_stack_with_no_layer": 0.011}, "r2SCAN": {"vacuum_step_hafnia_less_silica_eV": -1.402, "slab_gap_eV": 4.535, "highest_filled_state_shares": {"Si": 0.0, "O": 0.95, "Hf": 0.04, "Be": 0.0, "Mg": 0.0}, "lowest_empty_state_shares": {"Si": 0.0, "O": 0.4, "Hf": 0.59, "Be": 0.0, "Mg": 0.0}, "threshold_shift_V": -0.743, "largest_force_left_eV_per_angstrom": 0.6, "dopants": {"Be": {"effective_coordination_number": 2.96, "oxygen_bond_angstrom": 1.551, "share_of_its_oxygens_on_Si": 0.25, "share_of_its_oxygens_on_Hf": 0.81}, "Mg": {"effective_coordination_number": 4.34, "oxygen_bond_angstrom": 2.026, "share_of_its_oxygens_on_Si": 0.42, "share_of_its_oxygens_on_Hf": 0.63}}, "Si_O_Si_bridges": 41, "oxygens_on_one_Si": 14, "O_O_bonds": 0}, "structure_from_the_learned_potentials": {"cell_angstrom": [10.5, 10.5, 28.0], "elements": "Si O O Si O O Si O O O O O O O O O O O Si Si O Si O O O O Si Si O O Si O O Si Si O Si O Si Si O O O O Si Si O O O O O O O Si Si O O O Si Si Si O O Si O O O Si O O O Si O Hf Hf O Hf O O O Hf O O Hf O O O O O O Hf Hf Hf O O O O Hf O Hf Hf O O Hf Hf O O Hf O Hf Hf O Hf O Hf O Hf O O O O O Hf O O Hf O O O Hf O O O O O O O O O O O Hf O Hf Be Be O O Mg O O Mg O Be O Be Mg O Mg O Be O O O Be Mg O Mg", "tags": "110110010111001001101111011001000100010100000111100100100011011010001010111222122112212221121211222211121221122221121111221122121121211221221112111111111111111111111111", "positions_angstrom": [[3.799, 9.994, 11.31], [3.283, 6.692, 9.724], [6.627, 9.704, 5.276], [10.267, 0.885, 11.252], [6.015, 8.269, 14.715], [6.718, 4.893, 7.47], [4.509, 2.993, 8.183], [5.875, 2.942, 9.048], [7.6, 8.615, 7.568], [0.85, 1.378, 12.364], [3.868, 7.056, 15.152], [8.938, 9.044, 9.715], [5.556, 5.339, 5.133], [1.045, 4.351, 5.794], [4.189, 9.853, 9.746], [8.348, 3.036, 8.133], [1.243, 9.675, 5.407], [7.565, 4.57, 10.107], [8.92, 5.502, 10.306], [0.204, 8.68, 6.184], [2.817, 8.681, 11.489], [8.533, 0.03, 13.653], [3.28, 0.968, 11.656], [8.764, 6.614, 9.125], [4.457, 6.346, 7.252], [8.974, 0.447, 12.132], [2.182, 7.339, 10.764], [7.862, 9.688, 6.353], [9.864, 2.401, 6.096], [10.296, 4.685, 9.992], [4.021, 10.445, 8.293], [7.293, 3.114, 5.685], [2.915, 6.08, 5.16], [0.504, 3.25, 9.714], [3.371, 5.82, 8.315], [4.822, 3.277, 6.604], [7.117, 3.914, 8.714], [0.513, 10.283, 10.284], [1.555, 5.878, 6.049], [7.584, 7.936, 14.75], [3.652, 4.265, 8.733], [3.831, 10.454, 5.172], [1.917, 5.953, 7.63], [3.85, 1.557, 8.382], [6.113, 4.17, 6.131], [2.216, 2.191, 11.978], [6.537, 7.782, 9.889], [2.431, 9.314, 14.216], [5.09, 9.56, 12.157], [1.891, 1.73, 6.025], [5.171, 9.845, 7.311], [1.849, 3.043, 10.626], [8.015, 0.734, 6.842], [0.844, 2.901, 6.53], [0.691, 4.762, 15.656], [9.223, 9.119, 5.675], [2.683, 10.059, 7.457], [0.941, 3.118, 8.143], [0.017, 9.001, 9.398], [7.848, 8.001, 9.061], [2.395, 0.167, 5.97], [1.918, 6.461, 12.097], [7.866, 6.378, 14.405], [8.362, 2.306, 6.662], [0.816, 7.721, 10.016], [4.749, 7.971, 5.254], [0.517, 7.113, 5.792], [4.431, 6.442, 5.638], [8.757, 5.877, 11.875], [0.293, 8.938, 7.791], [9.947, 2.119, 10.246], [5.069, 9.499, 5.712], [0.387, 5.812, 16.944], [6.49, 2.083, 18.574], [5.8, 2.358, 15.162], [3.784, 9.072, 21.048], [4.902, 7.323, 21.336], [6.267, 0.32, 22.809], [2.422, 3.613, 18.705], [3.783, 5.577, 21.048], [4.899, 0.322, 21.334], [7.156, 0.76, 14.171], [7.731, 7.459, 18.766], [7.565, 9.066, 22.437], [3.784, 2.074, 21.046], [10.469, 7.218, 19.18], [9.035, 5.569, 21.048], [6.311, 2.066, 20.85], [8.709, 0.316, 22.859], [4.135, 3.644, 15.373], [9.284, 7.196, 17.51], [2.317, 9.07, 22.441], [1.46, 5.581, 18.746], [3.46, 3.824, 22.86], [9.816, 4.702, 14.827], [5.199, 3.875, 19.135], [8.709, 3.815, 22.858], [4.899, 3.825, 21.334], [8.714, 7.318, 22.865], [7.562, 2.066, 22.435], [3.945, 7.396, 17.364], [1.915, 5.235, 14.651], [8.378, 5.309, 17.467], [2.314, 2.072, 22.436], [2.307, 7.246, 13.909], [1.018, 3.823, 22.81], [9.036, 9.066, 21.048], [1.37, 9.113, 18.716], [5.42, 5.61, 17.176], [10.153, 7.318, 21.34], [10.149, 3.818, 21.335], [1.065, 9.061, 20.857], [7.564, 5.567, 22.437], [10.345, 0.263, 19.284], [6.495, 9.171, 18.741], [3.466, 7.325, 22.867], [1.097, 2.048, 18.762], [7.678, 3.696, 19.138], [5.189, 9.078, 17.275], [5.302, 0.334, 19.229], [6.313, 9.064, 20.853], [6.272, 7.318, 22.81], [4.054, 3.988, 17.405], [4.832, 2.001, 17.267], [6.268, 3.821, 22.808], [2.314, 5.573, 22.44], [9.789, 0.11, 14.674], [1.061, 2.066, 20.852], [10.418, 9.028, 17.269], [0.755, 9.506, 15.444], [6.312, 5.568, 20.852], [2.501, 7.388, 18.966], [1.062, 5.566, 20.854], [10.354, 3.923, 19.1], [7.785, 0.341, 18.306], [3.46, 0.324, 22.859], [9.034, 2.065, 21.044], [2.337, 0.478, 18.608], [1.023, 7.317, 22.815], [1.018, 0.322, 22.81], [5.367, 6.503, 12.854], [6.615, 5.581, 18.763], [5.204, 7.296, 19.171], [10.15, 0.317, 21.335], [9.359, 0.494, 18.066], [2.986, 0.249, 14.738], [1.767, 0.799, 15.568], [10.274, 1.514, 17.235], [9.695, 6.243, 13.546], [2.75, 3.076, 13.17], [6.714, 3.785, 14.129], [3.987, 0.197, 17.511], [2.503, 8.911, 16.956], [0.741, 1.859, 16.034], [1.185, 3.32, 16.184], [8.945, 4.176, 18.478], [6.941, 5.305, 12.888], [7.097, 2.813, 16.638], [7.946, 4.461, 15.575], [4.438, 0.706, 14.844], [5.117, 7.105, 14.24], [2.88, 5.616, 17.292], [8.204, 8.246, 16.192], [8.2, 8.904, 13.574], [2.951, 3.935, 14.387], [5.639, 10.009, 13.933], [0.437, 7.616, 14.522], [5.53, 7.771, 11.416]]}, "structure_after_r2SCAN": {"cell_angstrom": [10.5, 10.5, 28.0], "elements": "Si O O Si O O Si O O O O O O O O O O O Si Si O Si O O O O Si Si O O Si O O Si Si O Si O Si Si O O O O Si Si O O O O O O O Si Si O O O Si Si Si O O Si O O O Si O O O Si O Hf Hf O Hf O O O Hf O O Hf O O O O O O Hf Hf Hf O O O O Hf O Hf Hf O O Hf Hf O O Hf O Hf Hf O Hf O Hf O Hf O O O O O Hf O O Hf O O O Hf O O O O O O O O O O O Hf O Hf Be Be O O Mg O O Mg O Be O Be Mg O Mg O Be O O O Be Mg O Mg", "tags": "110110010111001001101111011001000100010100000111100100100011011010001010111222122112212221121211222211121221122221121111221122121121211221221112111111111111111111111111", "positions_angstrom": [[3.862, 9.927, 11.36], [3.266, 6.684, 9.696], [6.627, 9.704, 5.276], [10.249, 1.041, 11.11], [6.569, 8.138, 14.658], [6.718, 4.893, 7.47], [4.509, 2.993, 8.183], [5.869, 2.967, 9.071], [7.6, 8.615, 7.568], [0.835, 1.433, 12.262], [4.229, 7.503, 14.865], [8.964, 9.031, 9.716], [5.556, 5.339, 5.133], [1.045, 4.351, 5.794], [4.134, 9.807, 9.759], [8.348, 3.036, 8.133], [1.243, 9.675, 5.407], [7.694, 4.611, 10.048], [9.06, 5.559, 10.11], [0.204, 8.68, 6.184], [2.923, 8.533, 11.608], [8.462, 0.121, 13.273], [3.252, 0.878, 11.63], [8.843, 6.634, 8.919], [4.457, 6.346, 7.252], [8.836, 0.665, 11.791], [2.176, 7.294, 10.724], [7.862, 9.688, 6.353], [9.864, 2.401, 6.096], [10.489, 4.83, 9.852], [4.021, 10.445, 8.293], [7.293, 3.114, 5.685], [2.915, 6.08, 5.16], [0.613, 3.352, 9.69], [3.371, 5.82, 8.315], [4.822, 3.277, 6.604], [7.117, 3.914, 8.714], [0.488, 10.436, 10.151], [1.555, 5.878, 6.049], [8.136, 7.949, 14.343], [3.652, 4.265, 8.733], [3.831, 10.454, 5.172], [1.917, 5.953, 7.63], [3.85, 1.557, 8.382], [6.113, 4.17, 6.131], [2.268, 2.164, 11.928], [6.64, 7.737, 9.894], [2.566, 9.51, 14.036], [5.138, 9.574, 12.274], [1.891, 1.73, 6.025], [5.171, 9.845, 7.311], [1.94, 3.061, 10.592], [8.015, 0.734, 6.842], [0.844, 2.901, 6.53], [1.278, 4.905, 15.361], [9.223, 9.119, 5.675], [2.683, 10.059, 7.457], [0.941, 3.118, 8.143], [0.029, 9.08, 9.377], [7.91, 7.991, 9.017], [2.395, 0.167, 5.97], [1.814, 6.395, 12.003], [8.454, 6.395, 14.096], [8.362, 2.306, 6.662], [0.868, 7.86, 10.026], [4.749, 7.971, 5.254], [0.517, 7.113, 5.792], [4.431, 6.442, 5.638], [9.01, 6.009, 11.643], [0.293, 8.938, 7.791], [9.97, 2.331, 10.198], [5.069, 9.499, 5.712], [0.994, 6.027, 16.564], [7.046, 2.409, 18.203], [6.236, 2.484, 14.874], [4.402, 9.412, 20.639], [5.52, 7.664, 20.928], [6.885, 0.661, 22.4], [3.033, 4.009, 18.379], [4.401, 5.918, 20.639], [5.518, 0.663, 20.925], [7.093, 0.722, 13.926], [8.306, 7.804, 18.17], [8.183, 9.406, 22.028], [4.402, 2.415, 20.637], [11.022, 7.492, 18.769], [9.653, 5.91, 20.64], [6.929, 2.407, 20.442], [9.327, 0.657, 22.45], [4.653, 3.863, 14.978], [9.934, 7.435, 17.072], [2.935, 9.411, 22.032], [2.076, 5.949, 18.383], [4.078, 4.165, 22.452], [10.433, 4.706, 14.504], [5.792, 4.232, 18.736], [9.327, 4.155, 22.449], [5.517, 4.166, 20.925], [9.332, 7.659, 22.456], [8.18, 2.406, 22.026], [4.537, 7.782, 17.061], [2.49, 5.401, 14.378], [8.988, 5.566, 17.055], [2.932, 2.413, 22.028], [2.663, 7.503, 13.611], [1.636, 4.164, 22.401], [9.654, 9.406, 20.639], [2.005, 9.53, 18.306], [6.058, 5.865, 16.729], [10.771, 7.658, 20.931], [10.767, 4.158, 20.926], [1.683, 9.402, 20.448], [8.182, 5.908, 22.028], [10.933, 0.594, 18.863], [7.097, 9.517, 18.339], [4.084, 7.666, 22.458], [1.666, 2.483, 18.325], [8.27, 4.004, 18.734], [5.929, 9.436, 16.783], [5.856, 0.65, 18.826], [6.931, 9.405, 20.444], [6.89, 7.659, 22.402], [4.621, 4.338, 17.015], [5.382, 2.356, 16.941], [6.886, 4.162, 22.4], [2.932, 5.914, 22.031], [9.704, 0.342, 14.25], [1.679, 2.407, 20.444], [11.123, 9.228, 16.846], [0.643, 9.673, 14.886], [6.93, 5.909, 20.443], [3.066, 7.745, 18.623], [1.68, 5.907, 20.446], [10.939, 4.291, 18.738], [8.34, 0.673, 17.994], [4.078, 0.665, 22.45], [9.652, 2.406, 20.636], [2.893, 0.941, 18.191], [1.641, 7.658, 22.407], [1.636, 0.663, 22.401], [5.735, 6.492, 12.785], [7.229, 5.883, 18.323], [5.819, 7.646, 18.758], [10.768, 0.658, 20.926], [9.848, 0.975, 17.812], [3.091, 0.364, 14.734], [1.72, 0.915, 15.232], [10.566, 2.045, 16.963], [10.334, 6.18, 13.085], [2.883, 3.037, 13.083], [7.243, 3.79, 13.794], [4.553, 0.546, 17.093], [3.358, 9.387, 16.809], [1.038, 2.151, 15.769], [1.817, 3.498, 16.014], [9.544, 4.447, 18.068], [7.33, 5.343, 12.63], [7.641, 2.984, 16.255], [8.525, 4.544, 15.21], [4.546, 0.826, 14.917], [5.545, 7.084, 14.164], [3.519, 5.998, 16.956], [9.146, 8.517, 15.503], [8.307, 8.974, 13.041], [3.39, 4.059, 14.09], [5.623, 9.852, 14.26], [0.764, 7.701, 14.15], [6.087, 7.976, 11.618]]}, "run_times": ["melt and quench of 2 cells with the learned potential PET-MAD, 64 runs (168 atoms): 2,767 to 6,503 s each on 4 vCPUs (AMD EPYC, Intel Xeon).", "r²SCAN relaxation, 128 runs (168 atoms): 121 to 727 s each on 16 vCPUs (AMD EPYC, Intel Xeon).", "HSE06 single point, 4 runs (168 atoms): 395 to 955 s each on 16 vCPUs (AMD EPYC, Intel Xeon)."]}